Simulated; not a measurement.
{"formula": "YWO4Br", "space_group": "C2/m", "property": "band gap", "method": {"name": "HSE06, without phonons or spin–orbit coupling, but for the values that name the coupling", "program": "dft", "known_error": "In our tests on 25 oxides of early transition metals to which it gave 2 to 4 eV, HSE06 missed the measured gap, mostly an edge of absorption, by 0.4 eV on average, and was usually too wide."}, "notes": ["HSE06's band edges were sought on its k-mesh, at points where the ground state's bands lie at or near their edges, and where its own levels pointed to a narrower gap. So a place that symmetry doesn't fix is usually taken from those bands, and is only rough.", "The change that spin–orbit coupling makes to the gap is from HSE06 made self-consistent with it.", "Coordinates of k are in the reciprocal axes of the conventional cell."], "caution": "The crystal's structure or ground state is in some doubt; see the notes after the results.", "values": {"band_gap_eV": 3.34, "gap_type": "indirect", "valence_top_at": "near k = (0, 0.42, 0)", "conduction_bottom_at": "zone-boundary point k = (0, 0, 0.5)", "least_direct_gap_eV": 3.73, "least_direct_gap_at": "near k = (0.06, 0, 0.06)", "band_gap_with_spin_orbit_eV": 3.31, "least_direct_gap_with_spin_orbit_eV": 3.67}, "structure": {"cell": {"a": 10.499, "b": 7.225, "c": 6.916, "beta": 107.21}, "sites": [["Y", "4i", 0.2311, 0, 0.1217], ["W", "4i", 0.3654, 0, 0.7358], ["O", "4i", 0.3019, 0, 0.4702], ["O", "4i", 0.4584, 0, 0.1933], ["O", "8j", 0.1973, 0.3092, 0.1532], ["Br", "4i", 0.0119, 0, 0.7545]], "relaxed_in": "r²SCAN", "starting_structure": "a calculated one from the Materials Cloud three-dimensional crystals database, as copied in the data set Massive Atomic Diversity"}, "ground_state": {"method": "r²SCAN", "program": "dft", "energy_above_hull_meV_per_atom": 5, "band_gap_eV": 2.6, "band_gap_with_spin_orbit_eV": 2.56, "magnetic_order": "none"}, "notes_on_the_results": {"notes": ["The remaining notes are on the crystal's structure and ground state.", "The crystal lies 5 meV per atom above another structure of this formula, one from the Materials Project in space group P-1."]}, "run_times": {"this_property": ["HSE06 single point with band energies, 2 runs (14 atoms): 12 s (18 k-points, bands at 2 k-points) and 17 s (48 k-points, bands at 4 k-points) on 16 vCPUs (AMD EPYC).", "HSE06+SOC single point with band energies (14 atoms, 18 k-points, bands at 2 k-points): 66 s on 16 vCPUs (AMD EPYC).", "Together these used 25 vCPU-minutes."]}}